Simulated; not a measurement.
{"formula": "HgSO4", "space_group": "Pmn2_1", "property": "relaxed structure and ground state", "method": {"name": "optB88-vdW", "program": "VASP 6.6.1", "in_general": "The crystal is relaxed with density functional theory in VASP, a plane-wave PAW code, using optB88-vdW, a nonlocal van der Waals functional, with spin. DFT starts from a learned potential's guess (PET-MAD or PET-OMat) where that lies near the starting structure, and from the starting structure too where the guess goes far. A few collinear magnetic orders are tried wherever a moment survives, and the relaxation keeps the starting symmetry unless such an order lowers it. All this is at 0 K, for perfectly ordered crystals, without zero-point energy, spin–orbit coupling or a Hubbard U. VASP gives the energies, forces and stresses, and our own optimiser moves the atoms and the cell, with the stress corrected for the finite cutoff."}, "values": {"volume_Å3_per_atom": 13.1, "density_g_per_cm3": 6.27, "formation_energy_eV_per_atom": -1.08, "band_gap_eV": 1.38, "least_direct_gap_eV": 1.74, "magnetic_order": "none"}, "structure": {"cell": {"a": 6.651, "b": 4.831, "c": 4.894}, "sites": [["Hg", "2a", 0, 0.1814, 0], ["S", "2a", 0, 0.6765, 0.4883], ["O", "2a", 0, 0.3712, 0.4372], ["O", "2a", 0, 0.7163, 0.79], ["O", "4b", 0.1779, 0.8133, 0.3525]], "relaxed_in": "optB88-vdW", "starting_structure": "a measured one from the Crystallography Open Database", "before_relaxation": {"space_group": "Pmn2_1", "cell": {"a": 6.572, "b": 4.778, "c": 4.812}, "sites": [["Hg", "2a", 0, 0.1724, 0], ["S", "2a", 0, 0.6745, 0.4944], ["O", "2a", 0, 0.3709, 0.432], ["O", "2a", 0, 0.7124, 0.7893], ["O", "4b", 0.1791, 0.8104, 0.3561]]}}, "measured": ["Measured at an unlisted temperature: a = 6.572 Å, b = 4.778 Å and c = 4.812 Å (Zeitschrift für Kristallographie 153, 121, 1980; COD 8103528). The relaxed volume is 4.1% larger. In the measured cell, the relaxed fractional coordinates put every atom within 0.05 Å of its measured place."], "notes_on_the_results": {"notes": ["Relaxed HgSO₄: space group Pmn2_1, 12 atoms in the primitive cell, 13.10 Å³ per atom, 6.27 g/cm³", "Neighbours: Hg has 7 O at 2.26 to 2.78 Å [1 more O at 2.90 Å]. S has 4 O (1 at 1.49, 1 at 1.50 and 2 at 1.51 Å). O1 has 1 S at 1.50 Å and 1 Hg at 2.33 Å (S–O–Hg 123°). O2 has 1 S at 1.49 Å and 2 Hg at 2.47 and 2.78 Å. O3 has 1 S at 1.51 Å and 2 Hg at 2.26 and 2.75 Å.", "Formation energy: −1.080 eV per atom, from β-Hg (space group I4/mmm; optB88-vdW puts this form 26 meV per atom lower than α-Hg), orthorhombic S₈ (space group Fddd) and O₂ molecules.", "Magnetism: no moments survive from a start with parallel spins.", "Band gap (optB88-vdW): 1.38 eV, indirect, from the zone-boundary point k = (0.5, 0, 0.5) to Γ. The least direct gap is 1.74 eV, at Γ. Here k is in the reciprocal axes of the conventional cell."]}, "run_times": {"this_calculation": ["VASP, optB88-vdW single point (12 atoms, 36 k-points, spin-polarised, light settings): 30 s on 16 vCPUs (AMD EPYC).", "The learned potential PET-OMat, finite-difference Hessian to precondition DFT's relaxation, 2 runs (12 atoms): 9 to 10 s each on 4 vCPUs (AMD EPYC).", "VASP, optB88-vdW relaxation, 2 runs (12 atoms): 2.2 min (36 k-points, 4 steps) and 2.7 min (144 k-points, 3 steps) on 16 vCPUs (AMD EPYC).", "VASP, optB88-vdW single point with band energies (12 atoms, 72 k-points, bands at 141 k-points): 1.7 min on 16 vCPUs (AMD EPYC).", "Together these used 1.9 vCPU-hours."]}}